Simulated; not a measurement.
{"formula": "La4Sb2AsTe", "space_group": "P2/m", "property": "electric field gradients and quadrupole couplings", "method": {"name": "r²SCAN+rVV10", "program": "dft", "known_error": "In our tests on 74 crystals, 83 quadrupole couplings of various elements lay typically 10% from the measured ones, and within 25% four times in five, though small ones can be far off."}, "notes": ["The gradients are for atoms at rest. Vzz is the tensor's principal value of largest size. A coupling is the size of eQVzz/h, for the isotope's tabulated quadrupole moment Q (Stone, IAEA, INDC(NDS)-0833, 2021). A site's number counts its element's sites in the structure's order.", "Spin–orbit coupling is left out, which can move the gradients at and beside Sb and Te. In our tests it moved some heavy elements' by next to nothing, and Bi's in Bi₂Se₃ by over half."], "caution": "Some of these results are doubtful; see the notes after them.", "values": {"sites": {"La1": {"Vzz_1e21_V_per_m2": 2.11, "asymmetry": 0.14, "isotope": "139La", "quadrupole_coupling_size_MHz": 10.5, "highest_NQR_line_MHz": 2.25}, "La2": {"Vzz_1e21_V_per_m2": -2.13, "asymmetry": 0.16, "isotope": "139La", "quadrupole_coupling_size_MHz": 10.6, "highest_NQR_line_MHz": 2.27}, "Sb1": {"Vzz_1e21_V_per_m2": 1.37, "asymmetry": 0.4, "isotope": "121Sb", "quadrupole_coupling_size_MHz": 18.0, "highest_NQR_line_MHz": 5.24}, "Sb2": {"Vzz_1e21_V_per_m2": 1.98, "asymmetry": 0.11, "isotope": "121Sb", "quadrupole_coupling_size_MHz": 26.0, "highest_NQR_line_MHz": 7.79}, "As": {"Vzz_1e21_V_per_m2": -0.96, "asymmetry": 0.9, "Vzz_axis": "at 62° to its shortest bond (to La)", "isotope": "75As", "quadrupole_coupling_size_MHz": 7.22, "highest_NQR_line_MHz": 4.07}, "Te": {"Vzz_1e21_V_per_m2": -2.15, "asymmetry": 0.34}}}, "structure": {"cell": {"a": 7.848, "b": 4.538, "c": 7.886, "beta": 109.4}, "sites": [["La", "2m", 0.2581, 0, 0.7626], ["La", "2n", 0.2508, 0.5, 0.2394], ["Sb", "1a", 0, 0, 0], ["Sb", "1f", 0, 0.5, 0.5], ["As", "1e", 0.5, 0.5, 0], ["Te", "1g", 0.5, 0, 0.5]], "relaxed_in": "r²SCAN+rVV10", "starting_structure": "a calculated one from the Alexandria database"}, "ground_state": {"method": "r²SCAN+rVV10", "program": "dft", "energy_above_hull_meV_per_atom": 24, "magnetic_order": "none"}, "notes_on_the_results": {"notes": ["By Löwdin's projections, As's p orbital along the axis of Vzz holds 1.34 electrons, and the two across it 1.33 each on average. These counts move charge from anions to cations, so they compare only between sites with like neighbours, and to about 0.03 electron. In our tests an imbalance of under 0.2 electron followed the gradient poorly.", "At La1, La2, Sb1, Sb2 and Te, a coarser mesh of k-points may change the gradient by up to a quarter, or by 0.04 × 10²¹ V/m² where it is small.", "Where the asymmetry is near 1, Vzz's sign and axis say little."]}, "run_times": {"this_property": ["r²SCAN+rVV10 single point with electric field gradients, 2 runs (8 atoms): 24 s (686 k-points) and 42 s (1,458 k-points) on 16 vCPUs (AMD EPYC).", "r²SCAN+rVV10 single point (8 atoms, 336 k-points): 20 s on 16 vCPUs (AMD EPYC).", "Together these used 23 vCPU-minutes."]}}